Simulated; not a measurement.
{"formula": "AgPd(SO4)2", "space_group": "C2/m", "property": "magnetic ordering temperature, exchange couplings and magnons", "method": {"name": "r²SCAN fit to collinear orders' energies, with a classical Monte Carlo", "program": "The DFT code and UppASD 6.0.2", "known_error": "On insulators in our tests, it came within a quarter of the measured ordering temperature for 8 of 17, and was mostly too high."}, "notes": ["These values belong to the calculated collinear order, which may well not be the real one, and another order would have others.", "The couplings are from the energies of collinear orders, with the relaxed crystal held. 10 runs were made, in cells of up to 24 atoms. The k-meshes have 60 to 72 points.", "The magnons are from linear spin-wave theory without anisotropy.", "The Curie–Weiss temperature is much rougher than an ordering temperature, and can have the wrong sign where couplings compete.", "A coupling's neighbours are the number of such pairs that an atom of its first site has, on average.", "With the same couplings, quantum spins S would have mean-field and Curie–Weiss temperatures (S + 1)/S times as large as these classical ones.", "The remaining notes are on the crystal's structure and ground state.", "r²SCAN can choose the wrong magnetic order, or give one to a crystal that really has none."], "caution": "Some of these results are doubtful; see the notes after them.", "values": {"neel_temperature_K": 8.6, "mean_field_temperature_K": 14, "curie_weiss_temperature_K": -20, "model_keeps_the_order": true, "magnon_bandwidth_meV": 8.9, "fastest_magnon_speed_km_per_s": 5.2, "slowest_magnon_speed_km_per_s": 2.4, "mean_spins_with_what_they_induce_μB": {"Pd": 1.0}, "chief_couplings": [{"pair": "Pd–Pd", "distance_Å": 4.88, "neighbours": 4, "spins": "opposed", "J_meV": -0.98}, {"pair": "Pd–Pd", "distance_Å": 5.16, "neighbours": 2, "spins": "parallel", "J_meV": -0.36}, {"pair": "Pd–Pd", "distance_Å": 7.24, "neighbours": 2, "spins": "opposed", "J_meV": -0.12}, {"pair": "Pd–Pd", "distance_Å": 8.62, "neighbours": 4, "spins": "parallel", "J_meV": -0.02}, {"pair": "Pd–Pd", "distance_Å": 8.89, "neighbours": 4, "spins": "opposed", "J_meV": -0.07}]}, "structure": {"cell": {"a": 8.281, "b": 5.158, "c": 7.241, "beta": 88.09}, "sites": [["Ag", "2a", 0, 0, 0], ["Pd", "2c", 0, 0, 0.5], ["S", "4i", 0.3614, 0, 0.7185], ["O", "4i", 0.2643, 0, 0.5548], ["O", "4i", 0.2767, 0, 0.8966], ["O", "8j", 0.0286, 0.2629, 0.2872]], "relaxed_in": "r²SCAN", "starting_structure": "a calculated one, made by putting other elements into a structure from the Materials Project or the Crystallography Open Database and relaxing it with the learned potential PET-OMat"}, "ground_state": {"method": "r²SCAN", "program": "dft", "energy_above_hull_meV_per_atom": 0, "magnetic_order": "antiferromagnetic"}, "notes_on_the_results": {"notes": ["They are fitted to E = −Σ J e·e over pairs of unit vectors, so a positive J favours parallel spins. There are 5 couplings, out to 8.9 Å, which take in those of longer bonds. The fit has no separate term for 2 bonds within that reach. They have as many terms as there are energies, so nothing tests the fit.", "All of one atom's couplings add up to: Pd +3.65 meV. In such a sum each counts as positive where it favours this order. In the model, parallel spins lie 4.5 meV per spin above this order, with the structure held.", "In the model this order is stable against every small turn, so no spiral, canting or other order lies lower.", "The remaining notes are on the crystal's structure and ground state.", "Without a U, the gap in r²SCAN of a compound with moments on an open d shell can be several times too narrow."]}, "run_times": {"this_property": ["r²SCAN single point, 10 runs (24 atoms, spin-polarised): from 11 s to 21 s (both of those: 60 k-points) on 16 vCPUs (AMD EPYC), summing to 2.5 min.", "UppASD, classical Heisenberg Monte Carlo temperature scan with the model's ground state and spin waves (2 spins and 16 couplings per cell, supercells of some thousands of spins): 24 s on 16 vCPUs (AMD EPYC).", "Together these used 47 vCPU-minutes."]}}